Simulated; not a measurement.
{"formula": "TaCr2", "space_group": "Fd-3m", "property": "surface energy and work function", "of": {"face": "(1 0 0)", "terminations": ["half a plane of Ta, with 2 Cr at 0.86 Å beneath it as cut", "half a plane of Ta, with 2 Cr at 0.86 Å beneath it as cut"]}, "method": {"name": "r²SCAN on a slab", "program": "dft", "known_error": "In our r²SCAN tests, work functions were 0.2 eV too low on average and up to 0.7 (37 faces of 16 crystals), and five elements' mean surface energies within 21% of measurement; compounds' are untested."}, "notes": ["The slab has no spin, so any moment that Cr would take up at the face is left out.", "The surface stress is rough: in our test on one face of a metal, it went from 0.8 to 1.9 N/m with the mesh and the thickness.", "The cut leaves half of one plane on each side, and a face that ends in a whole plane can have very different values.", "The cut breaks 42.1 Ta–Cr (2.86 Å), 16.8 Cr–Cr (2.44 Å) and 8.4 Ta–Ta (2.98 Å) bonds per nm², for the two new faces together.", "The slab's two sides end in the same planes, but their atoms may lie differently, so its energy and stress are their means, and any pair of numbers has one for each.", "The slab is bare and stoichiometric. A learned potential (PET-OMat) chose its cut and starting positions, from which r²SCAN relaxed it, with its middle held. A reconstruction may have been missed, and no other thickness was tried.", "The values leave out spin–orbit coupling.", "The remaining notes are on the crystal's structure and ground state.", "r²SCAN puts the magnetic metals Cr, Fe and Co too low in energy beside many of their compounds, so one that has been made can seem unstable, most of all where that element is among its competing phases."], "values": {"mean_surface_energy_J_per_m2": 3.75, "work_function_eV": [4.08, 4.29], "mean_tensile_surface_stress_averaged_over_directions_N_per_m": 3.5, "outer_atoms_move_out_from_slab_middle_A": [{"Ta": -0.25}, {"Ta": -0.31}]}, "structure": {"origin_choice": 2, "cell": {"a": 6.893}, "sites": [["Ta", "8a", 0.125, 0.125, 0.125], ["Cr", "16d", 0.5, 0.5, 0.5]], "relaxed_in": "r²SCAN", "starting_structure": "a calculated one from the Materials Project", "slab": {"atoms": 60, "thickness_A": 17.2, "surface_cell": {"a": 4.87, "b": 9.75, "gamma": 90.0}}}, "ground_state": {"method": "r²SCAN", "program": "dft", "energy_above_hull_meV_per_atom": 60, "magnetic_order": "none"}, "notes_on_the_results": {"notes": ["Another cut of this face gives 3.63 J/m², as the mean of its two sides."]}, "run_times": {"this_property": ["The learned potential PET-OMat, screening and relaxations of candidate slabs, 4 runs (at most 112 atoms): from 46 s (1 face) to 1.7 min (7 faces) on 16 vCPUs, summing to 4.1 min.", "r²SCAN relaxation in a fixed cell, 5 runs (cell with vacuum): from 1.8 min (24 atoms, 64 k-points, 6 steps) to 79 min (60 atoms, 32 k-points, 16 steps) on 16 vCPUs, summing to 2.0 h.", "r²SCAN relaxation in a fixed cell (30 atoms, 48 k-points, cell with vacuum, 6 steps): 26 s on one H100 GPU.", "r²SCAN single point, 8 runs: from 27 s (24 atoms, 144 k-points, cell with vacuum) to 13 min (60 atoms, 72 k-points, cell with vacuum) on 16 vCPUs, summing to 29 min.", "r²SCAN single point, 3 runs (6 atoms): from 48 s (2,736 k-points) to 1.8 min (2,592 k-points) on 4 vCPUs (AMD EPYC), summing to 3.5 min.", "Together these used 41 vCPU-hours and 26 s of an H100.", "These runs were for 6 cuts of its faces together."]}}